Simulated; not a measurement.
{"formula": "Ca3Cr3N5", "space_group": "P-1", "property": "altermagnetism and spin splitting", "method": {"name": "r²SCAN", "program": "dft", "known_error": "Its classing of a given order agreed with a second analysis for all 137 antiferromagnets in our tests, so it is as sure as the calculated order and structure."}, "notes": ["The remaining notes are on the crystal's structure and ground state.", "r²SCAN can give a metal moments that are too large, or that the real one lacks, and can choose the wrong order.", "r²SCAN puts the magnetic metals Cr, Fe and Co too low in energy beside many of their compounds, so this crystal's energy above the hull may be too high."], "caution": "The crystal's structure or ground state is in some doubt; see the notes after the results.", "structure": {"cell": {"a": 5.682, "b": 6.9, "c": 8.255, "alpha": 107.7, "beta": 104.54, "gamma": 96.08}, "sites": [["Ca", "2i", 0.1549, 0.1654, 0.2025], ["Ca", "2i", 0.1659, 0.3645, 0.8818], ["Ca", "2i", 0.3153, 0.924, 0.6081], ["Cr", "2i", 0.2063, 0.4594, 0.5674], ["Cr", "2i", 0.3748, 0.6215, 0.2947], ["Cr", "2i", 0.4011, 0.8191, 0.9693], ["N", "2i", 0.1034, 0.5665, 0.3765], ["N", "2i", 0.26, 0.032, 0.9031], ["N", "2i", 0.2595, 0.7252, 0.1085], ["N", "2i", 0.3397, 0.2117, 0.511], ["N", "2i", 0.4632, 0.6073, 0.7939]], "relaxed_in": "r²SCAN", "starting_structure": "a calculated one from the Materials Project"}, "values": {"is_altermagnet": false, "largest_spin_moment_within_a_sphere_μB": 1.74}, "ground_state": {"method": "r²SCAN", "program": "dft", "energy_above_hull_meV_per_atom": 110, "magnetic_order": "antiferromagnetic"}, "notes_on_the_results": {"notes": ["In the calculated order, spins are opposed in all of the Cr3–Cr3 pairs at 2.47 Å and in all of the Cr1–Cr1 pairs at 2.53 Å. An element's sites are numbered as they come in the structure. The real crystal's pattern can be another.", "It isn't an altermagnet, since an inversion takes one spin's atoms to the other's, which makes the two spins' bands the same at every k-point. None of the orders that were searched is one.", "The remaining notes are on the crystal's structure and ground state.", "Without a U, r²SCAN may turn an insulating nitride with moments into a metal: in our tests HSE06 opened a gap of over 0.3 eV in 12 of 40 such metals."]}}